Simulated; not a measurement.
{"material": "amorphous Ge₃₂Se₆₃S₅", "family": "selector and phase-change alloys", "design": {"base": "Se", "second": "S", "second_percent": 5, "third": "Ge", "third_percent": 32, "fourth": null, "fourth_percent": 0}, "nominal_atomic_percent": {"Ge": 32.0, "S": 5.0, "Se": 63.0}, "method": "One cell of this glass, which learned potentials quenched from the melt and DFT then relaxed. One cell's values scatter about the glass's. The melts were cooled under a load, which was chosen to bring six trial glasses near their measured densities. So fast a quench leaves more disorder than a real glass has, and the composition may really crystallise or unmix. VASP then calculated the cells in r²SCAN+rVV10 at one k-point, without spin. A cell counts as relaxed if no force is over 0.15 eV/Å. A learned potential proposes how the ions follow a strain or a field, and directions in which it slides are pinned. That can leave one cell's modulus a fifth too high. The moduli are Voigt's averages, an upper bound. Neighbours are counted within 0.4 Å of the sum of their covalent radii but not across four-membered rings, and their means are over the atoms. The mean bond length averages each kind of bond's median. The formation energy is from the elements' crystals and molecules, whose runs had their own cutoff and k-meshes, with no correction. The electrons' responses are plain r²SCAN's. The spectrum is of independent electrons on a finer mesh, with the empty bands raised by HSE06's shift. Tauc's line is fitted where α is 100,000 to 400,000 per cm. The index is at 1550 nm, from that spectrum alone. The index leaves out the defects' absorption, below the Tauc gap or under 0.25 eV in r²SCAN. A nearly gapless cell's index can be a fifth from the others'.", "check_against_measurements": {"summary": "Against measurements on chalcogenide films and glasses, this method's mean error, and its root-mean-square error in a change, were: density 3% low and 4% (32 cases, and 1 with no value); Young's modulus 14% low and 20% (32 cases); index 7% high and 11% (18 cases); dielectric constant κ 4% high and 24% (8 cases, and 2 with no value); Tauc gap 22% low and 29% (27 cases). Over amorphous materials of all sorts, they were 1% high and 2% for 50 bond lengths, and 1% high and 13% for 53 coordination numbers. Between like materials the Tauc gap did no better than predicting no change. There were too few cases to judge dielectric constant κ. No formation energy or thermal conductivity was compared.", "properties": {"density": {"bar": "met", "least_change_taken_as_resolved": "10%"}, "Young's modulus": {"bar": "missed, with an error in a change of 20%, against a bar of 13% and 44% for predicting no change", "least_change_taken_as_resolved": "22%"}, "refractive index": {"bar": "missed, with an error in a change of 11%, against a bar of 3.5% and 22% for predicting no change", "least_change_taken_as_resolved": "13%"}, "mean bond length": {"bar": "missed, with an error in a change of 2.7% among films, against a bar of 2% and 22% for predicting no change", "least_change_taken_as_resolved": "4%"}, "mean coordination number": {"bar": "missed, with an error in a change of 13% (15% among films), against a bar of 10% and 69% for predicting no change", "least_change_taken_as_resolved": "17%"}}, "failed": {"Tauc gap, between like materials": "an error in a change of 29%, against a bar of 9% and 24% for predicting no change"}}, "atoms_in_the_cell": {"Ge": 32, "S": 5, "Se": 63}, "density_g_per_cm3": 4.049, "youngs_modulus_gpa": 15.584, "mean_coordination": 2.64, "mean_bond_length_angstrom": 2.369, "formation_energy_ev_per_atom": -0.194, "static_dielectric_constant": 7.73, "refractive_index": 2.407, "tauc_gap_ev": 1.703, "bulk_modulus_gpa": 11.312, "shear_modulus_gpa": 6.133, "electronic_dielectric_constant": 5.699, "hse06_gap_between_levels_at_gamma_ev": 1.936, "failures": [], "structure_from_the_learned_potential": {"cubic_cell_side_angstrom": 14.529, "positions_angstrom": {"Ge": [[8.721, 10.897, 14.237], [11.118, 13.041, 2.437], [1.167, 2.309, 14.051], [2.828, 8.884, 10.759], [12.387, 7.478, 0.446], [13.569, 10.175, 7.918], [3.65, 6.786, 8.001], [8.684, 12.634, 5.671], [6.431, 5.3, 2.225], [6.724, 1.904, 10.778], [4.949, 6.105, 5.337], [7.65, 11.311, 3.127], [7.246, 13.747, 12.026], [7.273, 3.827, 13.774], [8.295, 4.479, 5.045], [10.59, 5.36, 13.798], [3.643, 13.558, 6.014], [1.479, 4.734, 8.971], [14.191, 10.131, 2.045], [5.347, 12.265, 0.509], [12.658, 6.629, 6.624], [11.416, 11.383, 7.787], [11.409, 2.639, 4.6], [11.267, 8.204, 9.492], [5.95, 10.505, 12.052], [1.056, 9.073, 13.353], [11.933, 12.48, 13.712], [6.023, 0.187, 7.528], [13.072, 13.703, 10.192], [13.417, 2.493, 2.229], [0.528, 2.061, 10.618], [1.864, 12.571, 3.842]], "S": [[13.071, 11.954, 1.12], [12.759, 5.342, 14.426], [12.904, 1.404, 10.388], [1.651, 14.279, 5.286], [4.329, 11.588, 13.177]], "Se": [[4.142, 14.104, 1.458], [6.439, 5.922, 14.49], [1.997, 8.397, 8.613], [1.82, 0.897, 12.268], [8.137, 13.621, 3.521], [5.212, 0.382, 11.838], [2.481, 7.361, 12.535], [4.844, 6.837, 3.097], [12.948, 8.2, 2.637], [5.283, 0.589, 5.337], [13.206, 8.925, 13.285], [1.536, 10.675, 11.626], [7.583, 13.133, 14.453], [0.004, 13.615, 8.306], [13.99, 4.761, 5.949], [14.454, 11.228, 4.127], [9.116, 5.894, 6.752], [7.286, 9.186, 13.494], [6.013, 3.973, 5.46], [3.808, 5.311, 9.784], [10.02, 7.407, 0.32], [1.791, 2.256, 8.706], [9.632, 7.636, 11.105], [1.01, 11.502, 8.095], [8.586, 5.766, 3.087], [11.809, 4.134, 2.817], [2.526, 2.49, 1.472], [7.647, 10.501, 5.327], [12.079, 6.07, 8.816], [10.663, 6.975, 5.355], [10.711, 14.186, 0.251], [9.119, 2.21, 4.977], [9.586, 10.519, 1.895], [4.221, 13.357, 8.302], [6.259, 2.327, 8.517], [9.503, 3.368, 14.476], [13.8, 12.933, 12.367], [10.94, 12.853, 9.624], [8.224, 13.797, 7.658], [3.744, 11.531, 4.816], [9.896, 9.566, 8.078], [12.642, 0.738, 3.7], [5.155, 9.112, 10.35], [0.133, 4.365, 11.358], [2.737, 5.695, 6.079], [5.987, 2.958, 2.5], [10.212, 5.398, 11.455], [6.681, 4.122, 11.511], [13.48, 1.654, 0.025], [0.901, 3.647, 2.732], [8.798, 0.834, 11.362], [5.724, 10.491, 2.03], [7.356, 11.847, 10.697], [1.973, 13.229, 1.544], [12.443, 3.175, 6.679], [11.046, 12.444, 5.674], [10.454, 10.96, 12.675], [1.583, 4.467, 13.206], [13.228, 9.372, 10.116], [1.729, 9.539, 1.055], [5.925, 2.149, 0.226], [13.946, 8.576, 6.167], [5.657, 7.615, 7.024]]}}, "structure_relaxed_by_dft": {"cubic_cell_side_angstrom": 14.517, "positions_angstrom": {"Ge": [[8.834, 11.068, 14.022], [11.3, 12.331, 2.284], [0.899, 2.316, 14.174], [3.078, 8.914, 10.938], [12.468, 7.046, 0.448], [13.502, 10.126, 8.141], [3.555, 6.958, 7.923], [8.814, 12.664, 5.634], [6.423, 5.534, 2.153], [6.594, 2.088, 10.537], [4.92, 6.482, 5.227], [7.952, 11.305, 3.01], [7.218, 14.116, 12.196], [7.018, 3.934, 13.669], [8.182, 4.758, 5.102], [10.432, 5.067, 13.804], [3.775, 13.436, 5.73], [1.386, 4.729, 8.968], [14.31, 9.725, 2.037], [5.548, 12.738, 0.482], [12.527, 6.707, 6.625], [11.377, 11.349, 7.985], [11.243, 2.717, 4.75], [11.145, 8.066, 9.585], [6.133, 10.662, 12.144], [1.464, 8.622, 13.592], [12.095, 11.888, 13.481], [6.088, 0.25, 7.304], [13.061, 13.749, 10.247], [13.117, 2.377, 2.345], [0.451, 2.122, 10.726], [1.872, 12.3, 3.673]], "S": [[13.362, 11.492, 0.923], [12.59, 4.861, 14.452], [12.822, 1.465, 10.504], [1.741, 14.095, 5.026], [4.559, 11.927, 13.172]], "Se": [[3.93, 14.207, 1.453], [6.642, 6.166, 14.407], [1.964, 8.433, 8.89], [1.722, 0.993, 12.382], [8.613, 13.581, 3.399], [5.138, 0.46, 11.471], [3.145, 7.226, 12.625], [5.124, 7.348, 3.047], [13.048, 7.795, 2.634], [5.443, 0.475, 5.038], [13.646, 8.238, 13.282], [1.595, 10.402, 12.013], [7.378, 14.188, 0.068], [14.485, 13.616, 8.337], [13.918, 4.922, 5.816], [14.483, 10.941, 4.08], [8.854, 6.49, 6.604], [7.334, 9.082, 13.308], [5.857, 4.287, 5.361], [3.776, 5.21, 9.455], [10.1, 7.214, 0.225], [1.719, 2.245, 8.795], [9.481, 7.33, 11.126], [0.938, 11.472, 8.425], [8.63, 5.707, 2.989], [11.574, 4.114, 2.865], [2.181, 2.289, 1.659], [7.595, 10.659, 5.277], [11.863, 5.954, 8.734], [10.621, 7.226, 5.257], [10.819, 13.505, 0.108], [8.989, 2.523, 5.476], [9.755, 10.198, 1.928], [4.309, 13.356, 8.043], [6.16, 2.44, 8.24], [9.149, 3.194, 14.503], [13.897, 12.869, 12.294], [10.914, 12.901, 9.759], [8.313, 13.927, 7.561], [3.802, 11.332, 4.651], [9.803, 9.568, 8.276], [12.229, 0.718, 3.819], [5.086, 9.871, 10.167], [0.084, 4.469, 11.414], [2.643, 6.209, 5.83], [5.623, 3.286, 2.368], [10.115, 5.098, 11.43], [6.396, 4.282, 11.393], [13.253, 1.463, 0.165], [0.604, 3.562, 2.839], [8.688, 1.161, 11.199], [6.011, 10.812, 1.769], [7.818, 12.076, 11.204], [1.988, 12.903, 1.366], [12.59, 3.219, 6.681], [11.158, 12.325, 5.831], [10.79, 10.127, 12.783], [1.408, 4.501, 13.363], [13.129, 9.185, 10.262], [1.968, 9.062, 1.341], [5.196, 2.768, 0.091], [13.984, 8.567, 6.393], [5.62, 7.805, 7.086]]}}, "run_times": ["melt and quench on a learned NEP in LAMMPS, and an anneal on PET-MAD-S 1.6, 6 runs (100 atoms): 1,038 to 1,108 s each on 4 vCPUs (AMD EPYC).", "r²SCAN+rVV10 relaxation in VASP, 6 runs (100 atoms): 473 to 1,585 s each on 16 vCPUs (AMD EPYC).", "r²SCAN response to a field in VASP, 4 runs (100 atoms): 1,676 to 2,338 s each on 16 vCPUs (AMD EPYC).", "r²SCAN+rVV10 force constants in VASP, 4 runs (100 atoms): 725 to 832 s each on 16 vCPUs (AMD EPYC).", "r²SCAN+rVV10 elastic constants in VASP, 6 runs (100 atoms): 1,260 to 1,879 s each on 16 vCPUs (AMD EPYC).", "HSE06 levels in VASP, 4 runs (100 atoms): 149 to 215 s each on 16 vCPUs (AMD EPYC, Intel Xeon).", "r²SCAN optical spectrum in VASP, 4 runs (100 atoms): 502 to 807 s each on 16 vCPUs (AMD EPYC, Intel Xeon)."]}